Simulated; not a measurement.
{"formula": "BeTe", "space_group": "P6_3mc", "property": "point defect", "of": {"defect": "Al on Be's site"}, "method": {"name": "r²SCAN supercell at one k-point, searched from several starting structures in PBEsol, corrected for its size, and set against HSE06's band edges", "program": "VASP 6.6.1, with our DFT code for the band edges and the permittivity, and pydefect 0.10.1 for the correction"}, "notes": ["Charges from +1 to −1 were calculated, in a supercell of 48 atoms whose images lie 10.3 Å apart. There, at one mean-value k-point, away from Γ, VASP relaxed twelve defect structures with PBEsol, and then, with r²SCAN, the best at each charge that the defect held. A relaxation stops, often at its first step in the second functional, once it is predicted to gain under 4 meV more in the first or 8 meV in the second, and that gain is counted. One that runs out of steps may have up to 50 meV left. The size correction (after Kumagai and Oba) uses a static permittivity of 7.9 to 8.3 by axis.", "The remaining notes are on the crystal's structure and ground state.", "The gap in r²SCAN is typically 20 to 30% too narrow, by our tests.", "With spin–orbit coupling a gap in r²SCAN is usually too narrow, so it needn't be nearer the real one than the gap without."], "caution": "Some of these results are doubtful; see the notes after them.", "structure": {"cell": {"a": 3.987, "c": 6.582}, "sites": [["Be", "2b", "1/3", "2/3", 0], ["Te", "2b", "1/3", "2/3", 0.3736]], "relaxed_in": "r²SCAN", "starting_structure": "a calculated one from the Materials Project"}, "values": {"host_band_gap_eV": 2.92, "stable_charges": [1, -1], "further_charges_may_be_stable": true, "transition_levels": [{"charges": "+1/-1", "above_valence_band_eV": 2.36, "below_conduction_band_eV": 0.56}], "formation_energy_with_fermi_level_at_valence_band_top_eV": {"+1": -0.55, "-1": 4.16}, "formation_energy_with_fermi_level_in_mid_gap_eV": 0.91, "growth_for_these_energies": {"favours_the_defect": "most", "chemical_potentials_from_elements_at_0_K_eV": {"Al": -0.03, "Be": 0.0}, "in_equilibrium_with": ["elemental Be", "solid Al₂Te₃ from the Materials Project"]}}, "ground_state": {"method": "r²SCAN", "program": "our DFT code", "energy_above_hull_meV_per_atom": 6, "magnetic_order": "none"}, "notes_on_the_results": {"notes": ["Aligned by the mean electrostatic potential, HSE06's valence-band top lies 0.28 eV below r²SCAN's, and its conduction-band bottom 0.07 eV above r²SCAN's, whose gap is 2.57 eV with the supercell's settings. These values leave out spin–orbit coupling, which narrows the ground state's gap by 0.29 eV. Unless it is said below, a deep level stays put while those edges move, so its depth changes by that edge's shift.", "The level (+1/−1) takes more than one electron at once, but there the charge 0 lies 0.04 eV higher with its electron self-trapped (and its self-interaction taken out), so near that a negative U isn't shown.", "At a charge of +1, it has 4 Te at 2.58 Å, where Be had 4 Te at 2.45 Å. At a charge of −1, it has 2 Be at 2.58 to 2.72 Å and 3 Te at 2.66 to 2.71 Å, where Be had 4 Te at 2.45 Å (of which 1 Te is now 4.21 Å away), and lies 1.8 Å off the site.", "The following capture's numbers are only for information, and aren't settled, since one of its two states is never stable. At a charge of 0 the defect can capture a hole from the valence-band top, which frees 2.40 eV. The atoms then move, by 3.7 amu^½ Å in mass-weighted distance, and give 0.42 eV to phonons, so the emission peaks at 1.98 eV. Of that relaxation, 0.04 eV is the correction for the cell's size, mostly for the ions' polarisation beyond it. The motion and its forces are only those within the cell. By the forces that set off that motion, the phonons' mean energy is 30 meV, and so the Huang–Rhys factor is 14. That makes the band 0.26 eV wide at half its height in the cold, and 0.36 eV at 300 K. The two states' parabolas cross 2.4 eV up, which is the classical barrier to capture without light. Any error in HSE06's gap passes into these energies. This capture is at the level (+1/0), 2.40 eV above the valence-band top and 0.52 eV below the conduction-band bottom. That isn't among the levels above, since the state at a charge of 0 misses being stable by 0.04 eV where it comes nearest. In that state the electron traps itself. 28% of its orbital is on one Al, with 44% in all on four Te nearby. The Al's 4 bonds to Te, of 2.58 Å, lengthen by between 0.12 and 0.15 Å.", "With the Fermi level at the valence-band top, the formation energy is 1.85 eV at a charge of 0. By these runs that charge is never stable.", "With the Fermi level less than 0.55 eV above the valence-band top its energy is below zero, so it would form until it had pushed the Fermi level back.", "Only the nearest neighbours are listed, so longer bonds may be left out. HSE06 often makes so wide a gap too narrow, by a few tenths of an eV or, in the widest, by over 2 eV, so levels may lie further from one edge or both than is given, and one just inside the true gap may be missed. The edges' error also passes into the formation energies of charged states, and of those with a shallow or localised carrier.", "The remaining notes are on the crystal's structure and ground state.", "The crystal lies 6 meV per atom above another structure of this formula, one from the Materials Project in space group F-43m."], "on_the_method": {"known_error": "Twenty donors' levels were 0.15 eV from measured ones on average, but the seven deeper than 0.1 eV were 0.4 off and the worst 1.4; formation energies were 0.5 eV off for Schottky and Frenkel pairs, nearly all in halides, and a like calculation of neutral oxygen vacancies was 0.8 eV off."}}, "run_times": {"this_property": ["Our DFT code, r²SCAN single point (4 atoms, 144 k-points): 3 s on 4 vCPUs (AMD EPYC).", "Our DFT code, HSE06 single point (4 atoms, 144 k-points): 9 s on 16 vCPUs (AMD EPYC).", "Our DFT code, r²SCAN single point with band energies (4 atoms, 320 k-points, bands at 4 k-points): 8 s on 4 vCPUs (AMD EPYC).", "Our DFT code, r²SCAN DFPT Γ-point phonons, permittivity and Born charges with their ground state (4 atoms, 144 k-points, 600-point k-mesh for the density and further k-points of its own for the field's response): 31 s on 4 vCPUs (AMD EPYC).", "pydefect, finite-size charge corrections, 16 runs: 2 to 3 s each on 4 vCPUs (AMD EPYC), summing to 38 s.", "Its runs, timed or not, include those on the perfect crystal, and any on an element, but not those behind its hull of competing phases."]}}